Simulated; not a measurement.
{"film": "amorphous In–Ga oxide (In:Ga = 1:1)", "defect": "one H in an oxygen vacancy", "method": "Plane-wave PAW DFT in VASP 6.6.1, with the potentials In_d, Ga_d_GW, Zn, O and H, at 450 eV, in a periodic amorphous cell of about 72 metal atoms, made self-consistent at the one k-point (¼, ¼, ¼). Each run begins with a rough one in PBEsol, which in a charged cell gives a BRMIX warning, as it starts from neutral atoms. Every run is a single point at a structure that r²SCAN relaxed in our DFT code, in a cell that a learned potential had quenched. A defect's structure is a minimum from a search about one site. It needn't be the lowest there, nor its charge the stable one. The cell has one defect for about 100 O, and a uniform background cancels any charge. Its O are matched to the perfect film's by the least movement, which also names any vacant site, and a distance from the defect is from the nearest of that site and its H. r²SCAN and LAK are meta-GGAs, and HSE06 is a screened hybrid. A quadrupole coupling, as NMR sees it, is C_Q = eQV_zz/h, where V_zz is the largest principal value in size of the electric field gradient at the nucleus, with the atoms at rest and no spin. η is that tensor's asymmetry, from 0 to 1, and near 1 the sign of C_Q means little. Q is 2.85783 for ²H, −25.58 for ¹⁷O, 772 for ¹¹⁵In, 107 for ⁷¹Ga and 122 for ⁶⁷Zn, in mb (Pyykkö, Mol. Phys. 116, 1328, 2018), the last good to 8%. The cores are frozen, so their polarisation is left out. The atoms described are any H, any hydroxyl's O, the nearest metal to any H on metal and, where electrons are trapped, the nearby metal or pair of metals whose spheres gain most s electrons in r²SCAN. Beside an H, those must also match the metals that hold the electrons in our DFT code. If that leaves no O or no metal, the most changed one is added, which is that within 4 Å whose 1s level the defect moves most, up or down. In, Ga and Zn count as bonded to O within 2.65, 2.35 and 2.5 Å, and to H within 2.45, 2.2 and 2.25, and H to O within 1.3.", "film's_making": "The film is modelled by 8 cubic, periodic and stoichiometric cells of 180 atoms, with no surface and no hydrogen of their own. A learned potential cooled each from a melt, at 10 K/ps from 1,900 to 700 K, at no pressure. r²SCAN relaxed the cells to zero pressure, though a cube keeps a shear stress of about 1 GPa, and aged them: it put a vacancy (neutral, and +2) or a proton at each O, or a hydride beside each metal atom, relaxed, undid that and relaxed again, and kept any form that was over 0.04 eV lower with no O–O or metal–metal bond. A wider search can still find lower ones. A sputtered or ALD film isn't made so, and its structure may differ.", "known_errors": "Against PySCF's r²SCAN with all electrons in 11 small molecules, the gradients at In, Ga and Zn were on average 10 to 12% too small with the usual potentials, and 2 to 4% with semicore ones, which free the next s and p shells. With either they were about 4% too small at O, and 3% too large at H. In four cells of amorphous InGaZnO₄, semicore potentials raised In's by 10%, Ga's by 9% and Zn's by 4%. No value here is corrected for that. In five defects' cells with the usual potentials, a cutoff of 600 eV or four k-points moved an element's in r²SCAN by under 1% on average. No larger cell was tried, and no second code has repeated a film.", "lab_check": "Against seven measured couplings of Zn, Ga and O in crystalline oxides and hydroxides, r²SCAN's median miss was 20%, which misses our bar of 15%, LAK's 20% and HSE06's 18%. r²SCAN's were 20 to 26% too small at three Ga, 43% at the one Zn, and up to 17% too large at three O. With semicore potentials, which we tried afterwards, its median miss was 18%. We found none at In or H, or in a film.", "series": "Quadrupole couplings: single H atoms in oxygen vacancies in amorphous In–Ga oxide (In:Ga = 1:1)", "cell": {"name": "cell 1, site 78", "atoms_with_no_defect": "In36 Ga36 O108", "side_Å": 13.14, "film's_density_g/cm³": 6.02}, "charge": "−1", "hydrogen_is": "H on metal", "metals_about_the_vacant_site_in_the_perfect_film": "In3", "atoms_within_4_Å_of_the_defect_or_described_below,_by_their_numbers_in_this_cell,_xyz_in_Å": "the vacant site: 0.50 0.75 -1.39; H 179: 0.00 0.00 0.00; In 6: -0.80 1.48 -2.27; In 32: -0.28 -1.49 -0.94; In 0: 2.11 1.50 -1.97; Ga 57: 2.08 0.19 1.60; O 94: -1.91 -0.39 -1.90; O 84: 2.28 -1.35 0.57; O 92: 2.38 1.66 0.52; O 151: 1.42 -1.83 -2.13; O 80: 0.77 -0.49 2.69; O 129: -2.63 -0.46 1.19; O 78: -0.59 -2.82 0.64; O 74: 1.66 3.77 -1.46; Ga 37: -3.20 -0.05 -0.53; In 5: 1.00 -2.45 1.88; O 168: 3.74 -0.15 -1.87; In 35: 1.15 3.51 0.56; O 130: -1.30 0.78 -4.33; Ga 45: 2.98 -1.70 -1.19; O 152: -1.10 3.40 -3.07; O 120: -0.74 3.86 -0.17; O 177: 0.53 2.66 2.33; O 86: -2.96 1.81 -1.16; O 134: 3.07 2.11 -3.76; O 161: -1.17 -3.00 -2.25; In 19: -2.53 -2.71 1.40", "about_this_form": ["Its H is bonded as at charge +1, and metals nearby trap the two further electrons. Except in Ga-rich films with no In, such forms nearly always lie over their site's form at +1 in HSE06, even with the Fermi level at the conduction edge."], "nuclei": [{"nucleus": "²H of atom 179", "is": "an H on metal", "neighbours_(and_how_many_O_each_metal_has)": "In at 1.79 Å (4 O); nearest O at 2.71 and 2.72 Å", "C_Q_MHz": {"r²SCAN": 0.049, "LAK": 0.05, "HSE06": 0.05}, "η": {"r²SCAN": 0.17, "LAK": 0.19, "HSE06": 0.18}}, {"nucleus": "¹⁷O of atom 86", "is": "the most changed O within 4 Å", "neighbours_(and_how_many_O_each_metal_has)": "Ga at 1.98 Å (5 O), In at 2.18 Å (6 O), In at 2.24 Å (6 O), In at 2.45 Å (4 O)", "from_the_defect_Å": 3.63, "in_the_perfect_film": "Ga at 2.05 Å (5 O), In at 2.17 Å (5 O), In at 2.22 Å (6 O), In at 2.23 Å (6 O)", "moved_from_there_Å": 0.09, "in_the_perfect_film_in_r²SCAN": {"C_Q_MHz": 1.45, "η": 0.8}, "C_Q_MHz": {"r²SCAN": 2.26, "LAK": 2.09, "HSE06": 2.4}, "η": {"r²SCAN": 0.16, "LAK": 0.23, "HSE06": 0.11}}, {"nucleus": "¹¹⁵In of atom 32", "is": "the nearest metal to an H on metal", "neighbours": "O at 2.09, 2.10, 2.19 and 2.19 Å; H at 1.79 Å; nearest metal In at 3.25 Å", "from_the_defect_Å": 1.79, "in_the_perfect_film": "O at 2.04, 2.08, 2.16, 2.19 and 2.23 Å; nearest metal Ga at 3.20 Å", "moved_from_there_Å": 0.32, "in_the_perfect_film_in_r²SCAN": {"C_Q_MHz": 181, "η": 0.81}, "C_Q_MHz": {"r²SCAN": -269, "LAK": -267, "HSE06": -281}, "η": {"r²SCAN": 0.46, "LAK": 0.45, "HSE06": 0.46}}, {"nucleus": "¹¹⁵In of atom 0", "is": "a metal with a share of the trapped electrons", "neighbours": "O at 2.12, 2.32, 2.37, 2.42 and 2.51 Å; nearest metal In at 2.93 Å", "from_the_defect_Å": 1.87, "in_the_perfect_film": "O at 2.06, 2.09, 2.19, 2.25, 2.29 and 2.36 Å; nearest metal Ga at 3.12 Å", "moved_from_there_Å": 0.34, "s_electrons_gained_in_r²SCAN": 0.15, "in_the_perfect_film_in_r²SCAN": {"C_Q_MHz": -237, "η": 0.1}, "C_Q_MHz": {"r²SCAN": -294, "LAK": -304, "HSE06": -311}, "η": {"r²SCAN": 0.3, "LAK": 0.29, "HSE06": 0.29}}, {"nucleus": "¹¹⁵In of atom 6", "is": "a metal with a share of the trapped electrons", "neighbours": "O at 2.10, 2.20, 2.23 and 2.45 Å; nearest metal In at 2.93 Å", "from_the_defect_Å": 1.74, "in_the_perfect_film": "O at 2.03, 2.06, 2.15, 2.17 and 2.21 Å; nearest metal Ga at 3.17 Å", "moved_from_there_Å": 0.41, "s_electrons_gained_in_r²SCAN": 0.09, "in_the_perfect_film_in_r²SCAN": {"C_Q_MHz": 263, "η": 0.81}, "C_Q_MHz": {"r²SCAN": 299, "LAK": 303, "HSE06": 314}, "η": {"r²SCAN": 0.13, "LAK": 0.04, "HSE06": 0.12}}], "other_atoms_within_4_Å": {"columns": "the atom (and its neighbours), its distance from the defect in Å, C_Q in MHz in the perfect film in r²SCAN, the same here in r²SCAN, LAK and HSE06, and η here in r²SCAN", "rows": ["Ga 57 (4 O) 2.63 17.4 -16.4 -16.4 -17.1 0.56", "O 94 (In3Ga) 2.71 -2.33 -2.53 -2.46 -2.54 0.66", "O 84 (InGa2) 2.72 3.70 4.94 4.65 5.11 0.54", "O 92 (In2Ga2) 2.82 2.82 3.09 2.98 3.21 0.39", "O 151 (In2Ga) 2.83 4.98 4.73 4.41 4.95 0.62", "O 80 (InGa2) 2.84 5.56 5.76 5.40 5.98 0.47", "O 129 (In2Ga) 2.92 -5.15 -5.17 -4.82 -5.41 0.99", "O 78 (In3) 2.95 5.17 3.72 3.41 3.93 0.41", "O 74 (In3Ga) 3.24 0.47 1.23 1.20 1.24 0.59", "Ga 37 (5 O) 3.24 -17.9 18.2 18.3 18.8 0.73", "In 5 (5 O) 3.25 -150 160 159 169 0.87", "O 168 (InGa2) 3.39 5.18 5.36 5.01 5.56 0.35", "In 35 (5 O) 3.44 343 325 321 341 0.61", "O 130 (In3Ga) 3.45 -3.19 3.13 2.96 3.21 0.88", "Ga 45 (4 O) 3.48 24.2 21.7 21.9 22.4 0.67", "O 152 (In2Ga) 3.52 4.98 4.43 4.10 4.71 0.75", "O 120 (In3) 3.57 4.57 4.49 4.11 4.77 0.64", "O 177 (InGa2) 3.58 -4.28 -4.41 -4.24 -4.50 0.82", "O 134 (In2Ga) 3.75 3.79 3.42 3.13 3.59 0.81", "O 161 (In3Ga) 3.93 -3.78 -3.62 -3.45 -3.75 0.69", "In 19 (6 O) 3.97 216 220 218 230 0.62"]}, "run_times": ["r²SCAN ground state, with core levels and field gradients, in VASP, 2 runs (180 atoms): 535 to 832 s each on 16 vCPUs (AMD EPYC, Intel Xeon).", "LAK ground state, with core levels and field gradients, in VASP (180 atoms): 950 s on 16 vCPUs (AMD EPYC).", "HSE06 ground state, with core levels and field gradients, in VASP (180 atoms): 3,596 s on 16 vCPUs (AMD EPYC)."]}